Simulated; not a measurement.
{"formula": "Hf2TiNiPd3As4", "space_group": "Pm", "property": "plasma frequency and Fermi velocity", "method": {"name": "r²SCAN", "program": "The DFT code and BoltzTraP2 26.3.1", "known_error": "In our tests on 28 metals, its plasma frequencies missed the measured ones by 13% in the median and were mostly too high, most of all in the magnets Fe and FeSn, at 1.7 and 2.6 times the measured."}, "notes": ["BoltzTraP2 interpolated the bands from 798 irreducible k-points. The sums over the Fermi surface are at 300 K, without spin–orbit coupling. The plasma frequency is Drude's, unscreened. All electrons are taken to have one mean free path λ, which isn't calculated. Correlations that make electrons heavier are left out."], "caution": "Some of these results are doubtful; see the notes after them.", "values": {"plasma_frequency_eV": 0.82, "rms_fermi_velocity_1e5_m_per_s": 1.98, "resistivity_times_mean_free_path_1e-16_ohm_m2": 157, "lowest_plasma_frequency_eV": 0.44, "highest_plasma_frequency_eV": 1.1, "resistivity_times_mean_free_path_along_best_axis_1e-16_ohm_m2": 85.3, "resistivity_times_mean_free_path_along_worst_axis_1e-16_ohm_m2": 456}, "structure": {"cell": {"a": 6.473, "b": 3.839, "c": 7.487, "beta": 90.03}, "sites": [["Hf", "1a", 0, 0, 0], ["Hf", "1b", 0.0816, 0.5, 0.3819], ["Ti", "1a", 0.5107, 0, 0.8665], ["Ni", "1a", 0.9128, 0, 0.6336], ["Pd", "1a", 0.4056, 0, 0.2554], ["Pd", "1b", 0.1663, 0.5, 0.7492], ["Pd", "1b", 0.7011, 0.5, 0.1199], ["As", "1a", 0.3186, 0, 0.574], ["As", "1a", 0.7966, 0, 0.3321], ["As", "1b", 0.298, 0.5, 0.0591], ["As", "1b", 0.7668, 0.5, 0.78]], "relaxed_in": "r²SCAN", "starting_structure": "a calculated one from the Open Quantum Materials Database"}, "ground_state": {"method": "r²SCAN", "program": "dft", "energy_above_hull_meV_per_atom": 19, "magnetic_order": "none"}, "notes_on_the_results": {"notes": ["The plasma frequency is 1.10 eV along b, 0.77 at 16° from [101] and 0.44 at 24° from a, with a root mean square of 0.82. On their own k-mesh, these sums have 0.11 states per eV and atom at the Fermi level.", "The resistivity times λ is 85.3 × 10⁻¹⁶ Ω m² along b, 194 at 19° from the normal to the ab plane and 456 at 19° from a, with a harmonic mean of 157.", "In this method it has few carriers, whose number rests on a slight overlap of the bands, so these figures are only rough.", "The remaining notes are on the crystal's structure and ground state.", "The ground state's bands, in r²SCAN, touch or overlap only slightly, and that functional can close a real gap."]}, "run_times": {"this_property": ["r²SCAN single point with band energies, 5 runs (11 atoms, 240 k-points): from 25 s (bands at 110 k-points) to 77 s (bands at 320 k-points) on 16 vCPUs, summing to 4.2 min.", "BoltzTraP2, band interpolation and Boltzmann transport, 3 runs (11 atoms, 4 bands): from 3 s (110 irreducible k-points) to 4 s (798 irreducible k-points) on 4 vCPUs (AMD EPYC), summing to 10 s.", "Together these used 67 vCPU-minutes."]}}